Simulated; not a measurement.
{"formula": "LaO(O2)", "space_group": "Cmcm", "property": "band gap", "method": {"name": "HSE06, without phonons or spin–orbit coupling", "program": "The DFT code for HSE06 without symmetry, with its own PAW data, and the DFT code for the rest", "known_error": "We have no test on such magnets, and in our tests on 44 magnetic insulators of 3d metals HSE06 missed the measured gap by 0.7 eV on average."}, "notes": ["Whether the gap is direct is judged in the zone of the magnetic cell, which is twice as large as the crystal's primitive cell and folds its bands.", "The remaining notes are on the crystal's structure and ground state.", "r²SCAN can choose the wrong magnetic order, or give one to a crystal that really has none."], "caution": "The crystal's structure or ground state is in some doubt; see the notes after the results.", "structure": {"cell": {"a": 4.089, "b": 12.915, "c": 4.079}, "sites": [["La", "4c", 0, 0.1538, 0.25], ["O", "4c", 0, 0.741, 0.25], ["O", "8g", 0.1614, 0.4429, 0.25]], "relaxed_in": "r²SCAN", "starting_structure": "a calculated one from the Alexandria database"}, "values": {"band_gap_eV": 1.9, "gap_type": "indirect", "least_direct_gap_eV": 1.95, "sizes_of_the_largest_moments_within_atomic_spheres_μB": {"O": 0.34}}, "ground_state": {"method": "r²SCAN", "program": "dft", "energy_above_hull_meV_per_atom": 59, "band_gap_eV": 0.81, "magnetic_order": "antiferromagnetic", "kind_of_order_is_decided_in_this_method": false}, "notes_on_the_results": {"notes": ["HSE06 was run without symmetry, from five starts, in each of which it was first converged with the atoms moved at random by about 0.03 Å in each coordinate.", "All five reached the state that is given.", "That state lies 6.5 meV per atom below the one that HSE06 reaches from the usual start, with symmetry, on the same structure.", "Further starts, or a larger cell, might reach a lower state.", "The structure wasn't relaxed in HSE06's state, and any distortion would change the gap.", "If that state has less symmetry than the structure, an edge may lie at only some of the k-points that the structure makes equivalent.", "The remaining notes are on the crystal's structure and ground state.", "The crystal's relaxation began in space group P2_1/m with 8 atoms in the primitive cell, and ended within 0.03 Å of the higher symmetry of space group Cmcm.", "The magnetic order is undecided, since the lowest states are too close to rank with confidence.", "The gap depends on the order: in r²SCAN and on the same k-points, another state, with a net moment of 1.0 μB per formula unit, has a gap that is 0.27 eV narrower."]}, "run_times": {"this_property": ["HSE06 single point with band energies (16 atoms, 45 k-points, bands at 5 k-points, spin-polarised): 57 s on 16 vCPUs (Intel Xeon).", "HSE06 single point with band energies (16 atoms, 45 k-points, spin-polarised, from the usual start, bands at 5 k-points): 2.5 min on 16 vCPUs (Intel Xeon).", "HSE06 search for a lower state (16 atoms, 45 k-points, spin-polarised, without symmetry, with all 5 starts and their SCFs on moved atoms, bands at 11 k-points): 28 min on 16 vCPUs (Intel Xeon).", "Together these used 8.5 vCPU-hours."]}}